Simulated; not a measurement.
{"material": "amorphous Ti₇₀Ca₂₄W₆", "nominal_atomic_percent": {"Ca": 24.0, "Ti": 70.0, "W": 6.0}, "how_its_cells_were_made": "The learned potential PET-MAD-S 1.6 cooled 6 melts of about 100 atoms (starting temperature 1700 to 1800 K) at 19 to 20 K/ps, with its pressure corrected to DFT's, to 45% of their starting temperature, and then to 300 K in a few ps. VASP, in r²SCAN at one k-point, without spin, then relaxed each glass's atoms and volume at 0 K. So fast a quench leaves more disorder than a real glass has, and the composition may really crystallise or unmix.", "caution": "Some of these results are doubtful; see the notes after them.", "cell": "Number 3 of 6. One cell's values scatter about the glass's.", "atoms_in_the_cell": {"Ca": 24, "Ti": 70, "W": 6}, "structure": {"method": "A learned potential's quench, relaxed in r²SCAN by VASP.", "cubic_cell_side_angstrom": 13.13, "positions_angstrom": {"Ca": [[0.33, 11.07, 3.67], [2.99, 0.62, 2.96], [5.88, 12.91, 1.02], [11.65, 10.82, 10.65], [2.85, 1.31, 11.97], [4.37, 10.32, 3.18], [7.75, 10.31, 2.4], [12.86, 0.76, 0.41], [12.11, 10.49, 7.04], [12.96, 0.87, 9.8], [2.21, 11.16, 9.5], [1.68, 10.68, 0.01], [3.3, 11.05, 6.24], [9.01, 0.03, 9.09], [9.35, 0.66, 12.61], [5.61, 12.15, 10.55], [6.44, 2.33, 11.73], [4.77, 9.11, 12.92], [11.12, 0.84, 6.48], [11.14, 10.59, 1.06], [8.23, 10.19, 11.74], [9.48, 0.18, 3.23], [12.76, 2.14, 3.69], [1.55, 0.81, 6.62]], "Ti": [[10.38, 5.59, 10.44], [10.91, 5.86, 0.6], [5.11, 7.47, 4.2], [1.25, 8.18, 8.15], [10.79, 7.91, 11.89], [11.14, 3.28, 11.68], [0.57, 3.72, 10.8], [10.43, 9.29, 4.33], [6.95, 4.84, 8.11], [8.0, 9.98, 8.26], [8.6, 7.39, 9.59], [6.36, 1.51, 3.65], [12.87, 7.91, 0.56], [10.1, 5.67, 7.67], [12.9, 3.84, 6.87], [12.54, 7.82, 3.36], [6.67, 7.51, 7.53], [5.07, 5.64, 6.04], [2.06, 3.63, 5.54], [2.88, 5.89, 4.21], [4.95, 1.02, 5.94], [12.82, 5.96, 11.78], [1.35, 8.22, 5.37], [6.4, 9.68, 5.97], [2.11, 8.16, 2.52], [8.62, 5.53, 2.34], [6.41, 7.31, 1.9], [2.08, 5.91, 6.98], [12.91, 5.8, 8.76], [8.89, 3.35, 9.79], [7.77, 0.82, 5.99], [3.85, 5.99, 1.64], [6.18, 7.82, 10.41], [11.19, 7.92, 8.98], [4.29, 3.32, 4.14], [2.1, 7.07, 12.7], [9.38, 8.33, 6.67], [7.94, 5.55, 5.64], [8.87, 4.56, 12.55], [8.07, 7.16, 12.61], [2.62, 4.39, 12.81], [0.22, 5.65, 4.86], [8.64, 3.31, 4.04], [7.38, 3.13, 1.67], [12.96, 3.87, 0.5], [10.23, 3.25, 1.5], [11.67, 4.93, 2.89], [5.34, 9.69, 8.54], [10.77, 4.12, 5.42], [8.76, 11.04, 5.71], [6.26, 5.24, 0.32], [0.99, 5.92, 1.91], [7.02, 5.27, 10.73], [11.36, 3.42, 8.92], [6.46, 2.04, 8.36], [9.92, 7.9, 2.02], [3.87, 8.08, 6.78], [8.0, 7.86, 4.15], [4.66, 3.25, 1.38], [8.89, 3.18, 7.08], [6.05, 12.13, 7.41], [4.4, 3.69, 9.97], [0.47, 8.2, 10.7], [4.42, 6.08, 11.55], [10.25, 6.63, 4.52], [3.37, 8.21, 10.06], [2.17, 3.71, 2.38], [4.38, 6.06, 8.68], [3.92, 1.18, 8.67], [1.96, 3.59, 8.55]], "W": [[6.52, 3.27, 5.78], [4.27, 3.43, 7.28], [6.19, 4.98, 3.35], [12.17, 7.36, 6.48], [6.52, 12.14, 4.8], [2.09, 5.91, 10.14]]}}, "density": {"method": "The volume that VASP's r²SCAN gave after the learned potential's quench.", "known_error": "Against 31 measured amorphous metals it was 3% high on average, and its root-mean-square error in a change was 9%.", "g_per_cm3": 3.97}, "resistivity": {"method": "Calculated by the Kubo–Greenwood formula, in r²SCAN without spin, by our plane-wave PAW DFT code, at 500 eV on a shifted 3×3×3 mesh. The formula's delta function is broadened to a half-width of 0.1 eV at 1/e of its height. The conductivity is averaged over the axes. The structure is VASP's relaxed one, with no thermal motion, so the temperature enters only by the Fermi function. Spin–orbit coupling, localisation beyond the cell, and a real sample's impurities, voids and surfaces are left out.", "known_error": "It narrowly missed our bar on 93 measured amorphous metals with under 40% of Mn, Fe and Co. It was about 10% low on average, and the root-mean-square error of the logarithm was 26% (32% among films), against 53% for one constant. By a split made afterwards, the 71 that are based on transition metals give 21% against 28%, with 83% of clearly different pairs in the right order, where our bar is 85%. All ten that measure over 300 µΩ cm came out at 0.4 to 0.7 of that. Only one of the 93 held nitrogen, and none was a boride or phosphide of an early transition metal.", "at_300_k_microohm_cm": 194.0, "at_other_broadenings_microohm_cm": {"0.05 eV": 198.0, "0.2 eV": 191.0, "0.4 eV": 189.0}, "notes_on_the_results": {"cautions": ["Among the checked alloys that were calculated at 100 to 200 µΩ cm, one constant did as well as this method (22%), so a small difference from another such alloy may not be real."]}}, "density_of_states": {"method": "Our sums over the same levels, in r²SCAN without spin, by our plane-wave PAW DFT code, each broadened by exp(−x²/s²) with s = 0.15 eV, and counting both spins.", "known_error": "It wasn't checked against measurements. A measured Sommerfeld coefficient is larger than the bare one, by the electrons' coupling to vibrations and spins.", "at_the_fermi_level_per_ev_and_atom": 1.3}, "notes_on_the_results": {"caution": ["Some or all of this alloy's cells have partly unmixed, into domains about as wide as a cell. So the values can depend on the cell's size, and needn't be a uniform glass's."]}, "run_times": ["r²SCAN ground state and Kubo–Greenwood sums in our DFT code (100 atoms): 437 s on 16 vCPUs (AMD EPYC)."]}